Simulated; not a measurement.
{"formula": "CsEuO2", "space_group": "P6_3/mmc", "property": "Bader charges", "method": {"name": "r²SCAN, with Bader's analysis of the density", "program": "our DFT code", "known_error": "In our tests on over 100 crystals, our DFT code's and VASP's mean charges of an element differed by 0.01 e in the median, and by about 0.3 e at most, in perchlorates, where our DFT code's match a calculation with all the electrons."}, "notes": ["A Bader charge is not an oxidation state: in a salt it's usually smaller, and in an alloy it also counts how the atoms share the space.", "Our own script averages the atoms' charges, and gives any maximum of the density on a bond between two like atoms of a non-metal or metalloid to those atoms.", "The remaining notes are on the crystal's structure and ground state.", "r²SCAN puts Eu's filled 4f levels too high, which narrows the gap of a compound of divalent Eu or closes it, and its volume can be 5% too small. It also binds trivalent Eu too weakly, by about 0.6 eV for each Eu atom beyond its usual error, in our test against measurement.", "Beside the open 4f shell of trivalent Ce, Eu or Yb, the gap in r²SCAN usually opens at the 4f levels, and was 4 to 8 times too narrow in our tests on five oxides.", "r²SCAN can choose the wrong magnetic order, or give one to a crystal that really has none."], "caution": "The crystal's structure or ground state is in some doubt; see the notes after the results.", "structure": {"cell": {"a": 3.626, "c": 13.587}, "sites": [["Cs", "2c", "1/3", "2/3", 0.25], ["Eu", "2a", 0, 0, 0], ["O", "4f", "1/3", "2/3", 0.5831]], "relaxed_in": "r²SCAN", "starting_structure": "a calculated one, made by putting other elements into a structure from the Materials Project or the Crystallography Open Database and relaxing it with the learned potential PET-OMat"}, "values": {"mean_charges_e": {"Cs": 0.78, "Eu": 1.99, "O": -1.39}, "mean_basin_volumes_Å3": {"Cs": 29.6, "Eu": 16.0, "O": 15.9}}, "ground_state": {"method": "r²SCAN", "program": "our DFT code", "energy_above_hull_meV_per_atom": 0, "magnetic_order": "ferromagnetic", "kind_of_order_is_decided_in_this_method": false}, "notes_on_the_results": {"notes": ["The remaining notes are on the crystal's structure and ground state.", "Its Eu has a moment of about 6 μB, which marks it as trivalent, or nearly so. The real trivalent ion has no moment in its ground state, since its orbital moment, which is left out here, cancels its spin. r²SCAN also puts its one empty majority-spin 4f level at or just above the Fermi level, which closes any real gap or makes it far too narrow.", "The magnetic order is undecided, since the lowest states are too close to rank with confidence."]}, "run_times": {"this_property": ["Our DFT code, r²SCAN single point with Bader charges (8 atoms, 400 k-points, spin-polarised): 64 s on 4 vCPUs (Intel Xeon)."]}}